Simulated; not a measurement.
{"formula": "Pt5Cu3", "space_group": "Cmmm", "property": "orbital make-up of the electronic states", "method": {"name": "r²SCAN, with Löwdin's projections of the states", "program": "our DFT code", "known_error": "In our tests on 61 crystals, our DFT code and VASP agreed within 0.05 eV on a centre and 1 point on a share nine times in ten, but another choice of orbitals often changes a share by 10 to 60% of itself, and typically moves a centre by 0.1 eV, or by 0.3 for an early metal's d and 0.7 for a metal's p."}, "notes": ["Our DFT code projects the states on free atoms' orbitals, made orthogonal by Löwdin's method, and our own script averages over energy, so counts and shares are approximate.", "A shell's centre is the mean energy of the middle 80% of its filled states, over all its element's atoms, and its marks are the means around their 10% and 90% points. Its count includes its share of the bonds, so a formally empty shell has one too.", "Energies are from the Fermi level, and states are counted down to −12 eV. A shell may have gaps between its marks, so its centre is a mean and needn't be a level. Weight in a distant band can pull a mark far out, and the centre too.", "Densities of states are of both spins, and are converged to about 5%, except beside narrow peaks and in dips. Those at the Fermi level are averaged over about 0.1 eV, so beside a steep edge they take in its tail.", "The rest of the states lies in shells that aren't named, such as most elements' outer s, or in no orbital, as between the atoms. Most metals' empty p shells aren't projected on, so their neighbours' counts and shares take in part of that weight.", "These states are calculated without spin–orbit coupling, which would split Pt 5d."], "caution": "The crystal's structure or ground state is in some doubt; see the notes after the results.", "structure": {"cell": {"a": 7.462, "b": 7.803, "c": 3.844}, "sites": [["Pt", "2a", 0, 0, 0], ["Pt", "4e", 0.25, 0.25, 0], ["Pt", "4h", 0.2597, 0, 0.5], ["Cu", "2b", 0.5, 0, 0], ["Cu", "4j", 0, 0.2486, 0.5]], "relaxed_in": "r²SCAN", "starting_structure": "a calculated one from the Alexandria database"}, "values": {"filled_shells": {"Pt 5d": {"electrons_per_atom": 9.0, "centre_eV": -3.28, "lower_mark_eV": -5.8, "upper_mark_eV": -0.7}, "Cu 3d": {"electrons_per_atom": 9.7, "centre_eV": -2.4, "lower_mark_eV": -4.2, "upper_mark_eV": -1.0}}, "states_at_the_fermi_level_per_eV_per_atom": 0.76, "mean_states_per_eV_per_atom_in_ranges_from_the_fermi_level": {"−1.5 to 0 eV": 1.47, "−0.3 to 0 eV": 0.86, "0 to 0.3 eV": 0.71, "0 to 1.5 eV": 0.4}, "shares_at_the_fermi_level_percent": {"Pt 5d": 71, "Cu 3d": 14, "the rest": 15}, "states_at_the_fermi_level_per_eV_per_atom_of_its_element": {"Pt 5d": 0.87, "Cu 3d": 0.29}}, "ground_state": {"method": "r²SCAN", "program": "our DFT code", "energy_above_hull_meV_per_atom": 27, "magnetic_order": "none"}, "notes_on_the_results": {"notes": ["Within 1.5 eV of the Fermi level the density of states, per eV and atom and averaged over about 0.1 eV, is highest (1.86) at −0.80 eV. Within 1.5 eV of the Fermi level it is lowest (0.16) at the upper end of that range.", "The remaining notes are on the crystal's structure and ground state.", "Another structure of this formula, one from Alexandria in space group R-3m, lies 25 meV per atom below the crystal."]}, "run_times": {"this_property": ["Our DFT code, r²SCAN single point with density of states (8 atoms, 441 k-points, 2,448-point k-mesh for the density of states): 24 s on 16 vCPUs (Intel Xeon)."]}}